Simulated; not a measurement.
{"film": "amorphous InGaZnO₄ of low density (4.75 g/cm³)", "defect": "none", "method": "Plane-wave PAW DFT in VASP 6.6.1, with the potentials In_d, Ga_d_GW, Zn, O and H, at 450 eV, in a periodic amorphous cell of about 72 metal atoms, made self-consistent at the one k-point (¼, ¼, ¼). Each run begins with a rough one in PBEsol, which in a charged cell gives a BRMIX warning, as it starts from neutral atoms. Every run is a single point at a structure that r²SCAN relaxed in our DFT code, in a cell that a learned potential had quenched. The O K edge is the absorption of X-rays by one O's 1s electron, in the dipole approximation, as the mean of three polarisations. The cell is made self-consistent, without spin, with a whole 1s electron or half of one taken from that O and from the cell, in the meta-GGA r²SCAN or LAK. With that density held, the empty levels are found at four special k-points. A line's energy is its level, plus the cost in total energy of the whole hole in the same functional, plus one constant for each method, which puts crystalline ZnO's highest peak at 537.6 eV, the median of seven published spectra, which span 1.1 eV. Lines are Gaussians, 1 eV wide at half height, and there are no vibrations or excitations of a second electron. Everything is for 528 to 548 eV. The edge is where the cross-section first reaches 0.25 Mb, the mean energy is weighted by it, and a peak is a maximum that stands out by 3% of the highest. An initial-state shift is the depth of r²SCAN's 1s level with no hole, less the mean in the perfect cell. The O were drawn at random. In, Ga and Zn count as bonded to O within 2.65, 2.35 and 2.5 Å, and to H within 2.45, 2.2 and 2.25, and H to O within 1.3.", "film's_making": "The film is modelled by 8 cubic, periodic and stoichiometric cells of 168 atoms, with no surface and no hydrogen of their own. A learned potential cooled each from a melt, at 10 K/ps from 1,900 to 700 K, in a swollen box that it then released, which left it less dense, with wider voids. r²SCAN relaxed the cells to zero pressure, though a cube keeps a shear stress of about 1 GPa, and aged them: it put a vacancy (neutral, and +2) or a proton at each O, or a hydride beside each metal atom, relaxed, undid that and relaxed again, and kept any form that was over 0.04 eV lower with no O–O or metal–metal bond. A wider search can still find lower ones. A sputtered or ALD film isn't made so, and its structure may differ.", "known_errors": "At three sites in r²SCAN with a whole hole, a 3×3×3 mesh in place of the four k-points changed the cross-section by 1% on average, and moved the edge and peaks by at most 0.1 eV, though a faint peak can come or go. No larger cell was tried, and no second code has repeated a spectrum.", "lab_check": "Six measured peaks of crystalline β-Ga₂O₃, In₂O₃ and Mg(OH)₂ were compared with our nearest ones. On the scale that we had fixed beforehand, from the highest peaks of ZnO and MgO, r²SCAN's with a whole hole were 1.0 eV off on average, or 30% of the peaks' spacing, which misses our bar of 15%. That matched different peaks of MgO, so after seeing the spectra we set the scale here on ZnO alone. On it the miss is 0.5 eV (15%) with a whole hole in either functional, which is no fresh test. Half a hole does as well on the oxides, but gives no separate first peak in the hydroxide. The heights weren't checked, and we found no measured spectrum of a film like these or of a defect.", "summary_of": "O K edges", "density_g/cm³": 4.75, "cells": 8, "the edge of an O drawn at random, in eV": {"values": 64, "mean": {"r²SCAN, whole hole": 531.86, "r²SCAN, half a hole": 531.86, "LAK, whole hole": 531.78}, "standard_deviation": {"r²SCAN, whole hole": 0.52, "r²SCAN, half a hole": 0.59, "LAK, whole hole": 0.54}, "least": {"r²SCAN, whole hole": 530.51, "r²SCAN, half a hole": 530.54, "LAK, whole hole": 530.34}, "most": {"r²SCAN, whole hole": 533.25, "r²SCAN, half a hole": 533.46, "LAK, whole hole": 533.27}, "mean_by_the_atom's_neighbours,_or_for_a_hydroxyl's_H_by_its_O's": {"Ga2Zn (7 values)": {"r²SCAN, whole hole": 532.51, "r²SCAN, half a hole": 532.67, "LAK, whole hole": 532.44}, "In2Ga (9 values)": {"r²SCAN, whole hole": 531.62, "r²SCAN, half a hole": 531.54, "LAK, whole hole": 531.55}, "In2GaZn (3 values)": {"r²SCAN, whole hole": 531.99, "r²SCAN, half a hole": 531.94, "LAK, whole hole": 531.89}, "In2Zn (4 values)": {"r²SCAN, whole hole": 530.94, "r²SCAN, half a hole": 530.9, "LAK, whole hole": 530.84}, "InGa2 (6 values)": {"r²SCAN, whole hole": 532.33, "r²SCAN, half a hole": 532.34, "LAK, whole hole": 532.29}, "InGaZn (14 values)": {"r²SCAN, whole hole": 531.72, "r²SCAN, half a hole": 531.75, "LAK, whole hole": 531.64}, "InGaZn2 (4 values)": {"r²SCAN, whole hole": 531.81, "r²SCAN, half a hole": 531.76, "LAK, whole hole": 531.7}, "InZn2 (4 values)": {"r²SCAN, whole hole": 531.46, "r²SCAN, half a hole": 531.43, "LAK, whole hole": 531.28}}}, "the mean energy of an O drawn at random, in eV": {"values": 64, "mean": {"r²SCAN, whole hole": 538.52, "r²SCAN, half a hole": 538.84, "LAK, whole hole": 538.47}, "standard_deviation": {"r²SCAN, whole hole": 0.21, "r²SCAN, half a hole": 0.28, "LAK, whole hole": 0.21}, "least": {"r²SCAN, whole hole": 538.02, "r²SCAN, half a hole": 538.2, "LAK, whole hole": 537.98}, "most": {"r²SCAN, whole hole": 539.13, "r²SCAN, half a hole": 539.54, "LAK, whole hole": 539.13}, "mean_by_the_atom's_neighbours,_or_for_a_hydroxyl's_H_by_its_O's": {"Ga2Zn (7 values)": {"r²SCAN, whole hole": 538.61, "r²SCAN, half a hole": 539.09, "LAK, whole hole": 538.55}, "In2Ga (9 values)": {"r²SCAN, whole hole": 538.46, "r²SCAN, half a hole": 538.75, "LAK, whole hole": 538.43}, "In2GaZn (3 values)": {"r²SCAN, whole hole": 538.49, "r²SCAN, half a hole": 538.83, "LAK, whole hole": 538.46}, "In2Zn (4 values)": {"r²SCAN, whole hole": 538.28, "r²SCAN, half a hole": 538.44, "LAK, whole hole": 538.19}, "InGa2 (6 values)": {"r²SCAN, whole hole": 538.63, "r²SCAN, half a hole": 539.02, "LAK, whole hole": 538.61}, "InGaZn (14 values)": {"r²SCAN, whole hole": 538.6, "r²SCAN, half a hole": 538.92, "LAK, whole hole": 538.54}, "InGaZn2 (4 values)": {"r²SCAN, whole hole": 538.44, "r²SCAN, half a hole": 538.77, "LAK, whole hole": 538.41}, "InZn2 (4 values)": {"r²SCAN, whole hole": 538.46, "r²SCAN, half a hole": 538.69, "LAK, whole hole": 538.37}}}, "film's_spectrum,_as_the_mean_of_64_O": {"cross-section_in_Mb_at_every_0.5_eV_from_528_eV": {"r²SCAN, whole hole": "0.00 0.00 0.00 0.00 0.01 0.03 0.08 0.18 0.33 0.51 0.67 0.79 0.86 0.90 0.90 0.88 0.84 0.80 0.77 0.74 0.71 0.68 0.64 0.60 0.54 0.49 0.47 0.45 0.43 0.40 0.38 0.36 0.35 0.35 0.35 0.36 0.36 0.36 0.37 0.37 0.37", "r²SCAN, half a hole": "0.00 0.00 0.00 0.00 0.01 0.05 0.11 0.20 0.32 0.45 0.59 0.72 0.80 0.86 0.90 0.93 0.95 0.95 0.94 0.92 0.91 0.88 0.84 0.78 0.71 0.66 0.62 0.59 0.55 0.51 0.47 0.45 0.43 0.43 0.42 0.42 0.41 0.41 0.42 0.42 0.41", "LAK, whole hole": "0.00 0.00 0.00 0.00 0.01 0.04 0.10 0.21 0.36 0.53 0.67 0.78 0.85 0.88 0.88 0.85 0.81 0.77 0.73 0.69 0.67 0.64 0.61 0.56 0.51 0.47 0.45 0.44 0.41 0.39 0.37 0.36 0.35 0.35 0.35 0.35 0.36 0.36 0.36 0.36 0.37"}, "peaks_in_eV_(and_Mb)": {"r²SCAN, whole hole": "534.8 (0.91)", "r²SCAN, half a hole": "536.4 (0.95)", "LAK, whole hole": "534.8 (0.89)"}, "edge_eV": {"r²SCAN, whole hole": 531.75, "r²SCAN, half a hole": 531.72, "LAK, whole hole": 531.65}, "mean_energy_eV": {"r²SCAN, whole hole": 538.53, "r²SCAN, half a hole": 538.84, "LAK, whole hole": 538.48}}}